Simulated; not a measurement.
{"formula": "ScVO4", "space_group": "I4_1/a", "property": "point defect", "of": {"defect": "O vacancy"}, "method": {"name": "r²SCAN supercell at one k-point, searched from several starting structures in PBEsol, corrected for its size, and set against HSE06's band edges", "program": "VASP 6.6.1, with our DFT code for the band edges and the permittivity, and pydefect 0.10.1 for the correction", "known_error": "Seven anion vacancies' levels were 0.6 eV from measured ones on average; formation energies were 0.5 eV off for Schottky and Frenkel pairs, nearly all in halides, and a like calculation of neutral oxygen vacancies was 0.8 eV off."}, "notes": ["Charges from +2 to 0 were calculated, in a supercell of 96 atoms whose images lie 9.7 Å apart. There, at one mean-value k-point, away from Γ, VASP relaxed five defect structures with PBEsol, and then, with r²SCAN, the best at each charge that the defect held. A relaxation stops, often at its first step in the second functional, once it is predicted to gain under 4 meV more in the first or 8 meV in the second, and that gain is counted. One that runs out of steps may have up to 50 meV left. The size correction (after Kumagai and Oba) uses a static permittivity of 16 to 25 by axis.", "In such a compound of V, HSE06's gap may be too wide as well as too narrow, and the levels' depths err with it. The edges' error also passes into the formation energies of charged states, and of those with a shallow or localised carrier.", "The remaining notes are on the crystal's structure and ground state.", "In our tests on thirteen oxides of pentavalent V, the gap in r²SCAN was from 13% narrower than the measured one to 30% wider, and more often wider."], "caution": "Some of these results are doubtful; see the notes after them.", "values": {"host_band_gap_eV": 3.98, "stable_charges": null, "transition_levels": [{"charges": "+2/+1", "above_valence_band_eV": 2.48, "below_conduction_band_eV": 1.5}, {"charges": "+1/0", "above_valence_band_eV": null, "below_conduction_band_eV": null}], "formation_energy_with_fermi_level_at_valence_band_top_eV": {"+2": -3.51, "+1": -1.03, "0": null}, "formation_energy_with_fermi_level_in_mid_gap_eV": 0.47, "growth_for_these_energies": {"favours_the_defect": "most", "chemical_potentials_from_elements_at_0_K_eV": {"O": -2.24}, "in_equilibrium_with": ["solid Sc₂O₃ from the Materials Project", "solid V₅O₉"]}, "opposite_growth": {"chemical_potentials_from_elements_at_0_K_eV": {"O": -1.1}, "in_equilibrium_with": ["O₂ gas at 1000 K and 1 bar"], "adds_to_formation_energy_eV": 1.14}, "unpaired_electrons": {"+2": 0, "+1": 1, "0": 0}, "capture_of_a_carrier": {"charge_before": 1, "captures": "hole", "zero_phonon_line_eV": 2.48, "relaxation_energy_eV": 1.03, "mean_phonon_energy_meV": 68, "huang_rhys_factor": null, "classical_barrier_to_nonradiative_capture_eV": 0.52, "emission_peak_if_radiative_eV": 1.46, "emission_width_at_300_K_eV": 0.67}}, "structure": {"origin_choice": 2, "cell": {"a": 4.851, "c": 10.621}, "sites": [["Sc", "4a", 0, 0.25, 0.125], ["V", "4b", 0, 0.25, 0.625], ["O", "16f", 0.1617, 0.0111, 0.2928]], "relaxed_in": "r²SCAN", "starting_structure": "a calculated one from the Open Quantum Materials Database"}, "ground_state": {"method": "r²SCAN", "program": "our DFT code", "energy_above_hull_meV_per_atom": 24, "magnetic_order": "none"}, "notes_on_the_results": {"notes": ["Aligned by the mean electrostatic potential, HSE06's valence-band top lies 0.66 eV below r²SCAN's, and its conduction-band bottom 0.58 eV above r²SCAN's, whose gap is 2.74 eV with the supercell's settings. Unless it is said below, a deep level stays put while those edges move, so its depth changes by that edge's shift.", "At a charge of +2, its nearest V (at first 1.73 Å away) moves about 0.55 Å outwards. At a charge of +1, with one unpaired electron and 84% of the atoms' spin on one V, its nearest V (at first 1.73 Å away) moves about 0.05 Å outwards. At a charge of 0, its nearest V (at first 1.73 Å away) moves by under 0.05 Å on average.", "At a charge of +1 the defect can capture a hole from the valence-band top, which frees 2.48 eV. The atoms then move, by 4.9 amu^½ Å in mass-weighted distance, and give 1.03 eV to phonons, so the emission peaks at 1.46 eV. Of that relaxation, 0.31 eV is the correction for the cell's size, mostly for the ions' polarisation beyond it. The motion and its forces are only those within the cell. By the forces that set off that motion, the phonons' mean energy is 68 meV, and so the Huang–Rhys factor is 15. That makes the band 0.62 eV wide at half its height in the cold, and 0.67 eV at 300 K. The two states' parabolas cross 0.52 eV up, which is the classical barrier to capture without light. Any error in HSE06's gap passes into these energies. Stiff modes rule the phonons' mean energy, and far softer ones the atoms' motion, so that Huang–Rhys factor can't be trusted. The hole is taken from its band's edge, though by this method it first traps itself in this crystal, by perhaps 0.25 eV, which would lower the zero-phonon line by as much. In our tests in GaN, this method's emission peaks were 0.15 to 0.9 eV too low.", "No run was made at a negative charge, since the search stops where PBEsol shows no level of the defect's own for more electrons, so such a state isn't ruled out.", "A separate search, for the crystal's neutral vacancies, which our DFT code relaxed from a learned potential's guesses, found this defect lower, with a formation energy at the valence-band top of 2.04 eV at a charge of 0. So which charges are stable isn't settled, nor is any level or energy that this undercuts.", "These numbers aren't settled, and are only for information. The charges that came out stable are +2, +1 and 0. With the Fermi level at the valence-band top, the formation energy came out at 2.62 eV at a charge of 0. Counted from the valence-band top, the runs put the level (+1/0) at 3.65 eV.", "O₂ is taken as no richer than at 1000 K and 1 bar, and all else is at 0 K. With the Fermi level less than 1.76 eV above the valence-band top its energy is below zero, so it would form until it had pushed the Fermi level back.", "The remaining notes are on the crystal's structure and ground state.", "The crystal lies 24 meV per atom above another structure of this formula, a measured one (COD 4501809) in space group I4_1/amd."]}, "run_times": {"this_property": ["Our DFT code, r²SCAN single point (12 atoms, 75 k-points): 4 s on 4 vCPUs (AMD EPYC).", "Our DFT code, HSE06 single point with band energies (12 atoms, 75 k-points, bands at 1 k-point): 24 s on 16 vCPUs (AMD EPYC).", "Our DFT code, r²SCAN single point with band energies (12 atoms, 147 k-points, bands at 4 k-points): 6 s on 4 vCPUs (AMD EPYC).", "Our DFT code, r²SCAN DFPT Γ-point phonons, permittivity and Born charges with their ground state (12 atoms, 128 k-points, further k-points of its own for the field's response): 15 s on 16 vCPUs (AMD EPYC).", "pydefect, finite-size charge corrections, 8 runs: 2 to 3 s each on 4 vCPUs, summing to 20 s.", "Its runs, timed or not, include those on the perfect crystal, and any on an element, but not those behind its hull of competing phases."]}}